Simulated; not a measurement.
{"formula": "Rb3TlS3", "space_group": "C2/m", "property": "orbital make-up of the electronic states", "method": {"name": "r²SCAN+rVV10, with Löwdin's projections of the states", "program": "our DFT code", "known_error": "In our tests on 61 crystals, our DFT code and VASP agreed within 0.05 eV on a centre and 1 point on a share nine times in ten, but another choice of orbitals often changes a share by 10 to 60% of itself, and typically moves a centre by 0.1 eV, or by 0.3 for an early metal's d and 0.7 for a metal's p."}, "notes": ["Our DFT code projects the states on free atoms' orbitals, made orthogonal by Löwdin's method, and our own script averages over energy, so counts and shares are approximate.", "A shell's centre is the mean energy of the middle 80% of its filled states, over all its element's atoms, and its marks are the means around their 10% and 90% points. Its count includes its share of the bonds, so a formally empty shell has one too.", "Energies are from the valence-band top, and states are counted down to −17 eV. A shell may have gaps between its marks, so its centre is a mean and needn't be a level. Weight in a distant band can pull a mark far out, and the centre too.", "The shares of the highest filled and the lowest empty state are means over any states that are degenerate with them. Those within 0.3 eV can differ, since a flatter band nearby can outweigh that state.", "These states are calculated without spin–orbit coupling, which would split Rb 4p and Tl 6p.", "The remaining notes are on the crystal's structure and ground state.", "The gap in r²SCAN+rVV10 is typically 20 to 30% too narrow, by our tests."], "caution": "Some of these results are doubtful; see the notes after them.", "values": {"filled_shells": {"Rb 4p": {"electrons_per_atom": 6.0, "centre_eV": -10.15, "lower_mark_eV": -10.6, "upper_mark_eV": -9.7}, "Tl 6s": {"electrons_per_atom": 1.2, "centre_eV": -5.9, "lower_mark_eV": -11.8, "upper_mark_eV": -4.7}, "Tl 6p": {"electrons_per_atom": 1.6, "centre_eV": null, "lower_mark_eV": null, "upper_mark_eV": -1.1}, "S 3p": {"electrons_per_atom": 5.0, "centre_eV": -0.77, "lower_mark_eV": -3.0, "upper_mark_eV": -0.1}}, "shares_within_0.3_eV_of_the_valence_band_top_percent": {"S 3p": 95, "the rest": 4}, "shares_within_0.3_eV_of_the_conduction_band_bottom_percent": {"S 3p": 34, "Tl 6s": 17, "Tl 6p": 1, "the rest": 47}, "shares_of_the_highest_filled_state_percent": {"S 3p": 96, "the rest": 4}, "shares_of_the_lowest_empty_state_percent": {"S 3p": 28, "Tl 6s": 15, "Tl 6p": 1, "the rest": 57}}, "structure": {"cell": {"a": 9.038, "b": 13.57, "c": 7.864, "beta": 100.51}, "sites": [["Rb", "4g", 0, 0.1748, 0], ["Rb", "4h", 0, 0.2387, 0.5], ["Rb", "4i", 0.3894, 0, 0.147], ["Tl", "4i", 0.1849, 0, 0.6484], ["S", "4i", 0.0994, 0, 0.3145], ["S", "8j", 0.1942, 0.3474, 0.2201]], "relaxed_in": "r²SCAN+rVV10", "starting_structure": "a calculated one from the Open Quantum Materials Database"}, "ground_state": {"method": "r²SCAN+rVV10", "program": "our DFT code", "energy_above_hull_meV_per_atom": 0, "magnetic_order": "none"}, "notes_on_the_results": {"notes": ["Part of Tl 6p lies far down, among the s bands, which pull its lower mark down to −11.9 eV, and can pull its centre too, which comes out at −4.54 eV, so neither is given as a value.", "The highest energy at which Rb 4p holds most of the states is −9.67 eV, with no empty range between that and the next filled states.", "The rest of the states lies in shells that aren't named, such as most elements' outer s, or in no orbital, as between the atoms. At the conduction-band bottom it is so large that the named shells are a poor description. Most metals' empty p shells aren't projected on, so their neighbours' counts and shares take in part of that weight."]}, "run_times": {"this_property": ["Our DFT code, r²SCAN+rVV10 single point with density of states (14 atoms, 4×4×4 k-mesh, 448-point k-mesh for the density of states): 54 s on 16 vCPUs (Intel Xeon)."]}}